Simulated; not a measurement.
{"formula": "WS2", "space_group": "P6_3/mmc", "property": "point defect", "of": {"defect": "interstitial Li"}, "method": {"name": "DD-RSH-CAM supercell at one k-point, with the atoms relaxed from where r²SCAN+rVV10 left them after a search in PBEsol, and corrected for its size, with r²SCAN+rVV10's changes of energy in a larger supercell of 114 atoms", "program": "VASP 6.6.1, with our DFT code for the band gap and the permittivities, and pydefect 0.10.1 for the correction", "known_error": "This sort of defect wasn't checked systematically, but donors' levels deeper than 0.1 eV were 0.4 eV from measured ones on average, and anion vacancies' 0.2 eV; those tests had no larger supercell and no relaxation in the hybrid. This method failed a later check on impurities of many sorts, though it would have passed without the cases in Ge. It missed 6 of 24 measured levels, and we allowed at most a fifth. With each missed one put at a band edge, it was off by 19% of the gap on average, and a guess of mid-gap by 28%. That leaves out 82 more, which it hadn't settled or hadn't been run for. Of the 17 in hosts other than Ge it missed 3, and was off by 14%, against that guess's 25%."}, "notes": ["Charges from +1 to −1 were calculated, in a supercell of 54 atoms whose images lie 9.5 Å apart. There, at one mean-value k-point, away from Γ, VASP relaxed eight defect structures with PBEsol, and then, with r²SCAN+rVV10, the best at each charge that the defect held. A relaxation stops, often at its first step in the second functional, once it is predicted to gain under 4 meV more in the first or 8 meV in the second, and that gain is counted. One that runs out of steps may have up to 50 meV left. The size correction (after Kumagai and Oba) uses a static permittivity of 5.4 to 13.3 by axis.", "Only its likeliest places were calculated, so a lower one may have been missed. Only the nearest neighbours are listed, so longer bonds may be left out.", "A shallow level's depth isn't the hybrid's own, since the model takes its mass and permittivity from the study in r²SCAN.", "The remaining notes are on the crystal's structure and ground state.", "The gap in r²SCAN+rVV10 is typically 20 to 30% too narrow, by our tests."], "values": {"host_band_gap_eV": 1.62, "stable_charges": [1, 0], "transition_levels": [{"charges": "+1/0", "above_valence_band_eV": 1.54, "below_conduction_band_eV": 0.08, "kind": "shallow donor"}]}, "structure": {"cell": {"a": 3.17, "c": 12.492}, "sites": [["W", "2c", "1/3", "2/3", 0.25], ["S", "4f", "1/3", "2/3", 0.6249]], "relaxed_in": "r²SCAN+rVV10", "starting_structure": "a measured one from the Crystallography Open Database"}, "ground_state": {"method": "r²SCAN+rVV10", "program": "our DFT code", "energy_above_hull_meV_per_atom": 0, "magnetic_order": "none"}, "notes_on_the_results": {"notes": ["VASP then relaxed the perfect cell and two of the defect's structures in DD-RSH-CAM, on the same lattice but without dispersion forces. The perfect cell's atoms moved by up to 0.02 Å, which gained 0.17 eV, and the defect's structures were given the same moves beforehand. The valence-band top is the perfect cell's highest level, moved by r²SCAN's step from its k-point to the true top. The gap of 1.62 eV is DD-RSH-CAM's by our DFT code on r²SCAN's structure, plus the 0.01 eV by which relaxing widened it at the cell's k-point. These values leave out spin–orbit coupling, which narrows the ground state's gap by 0.05 eV. DD-RSH-CAM's share of exact exchange falls from 100% at short range to 9% at long range, which is the inverse of the crystal's electronic permittivity, and is half way between at 0.3 Å. Where a band edge is made of d levels whose shell isn't full, DD-RSH-CAM's gap can be far too wide: by 1 to 3 eV in the monoxides from MnO to NiO (Liu et al., 2020, J. Phys.: Condens. Matter 32, 015502). In our tests it is 0.7 eV too wide in TiO₂, whose shell is empty, and in LiCoO₂, whose cobalt has no moment, it is 6.5 eV where HSE06 gives 4.2.", "With r²SCAN+rVV10, VASP also relaxed the states that are stable or nearly so in a larger supercell, of 114 atoms whose images lie 13.8 Å apart, and corrected them likewise. That changed their energies by +0.06 eV at +1. DD-RSH-CAM wasn't run in that cell, and its energies at those charges are given the same changes.", "As the Fermi level rises through the gap, the defect's charge goes from +1 to 0. (+1/0) is shallow: no deeper state of its electron was found, and a hydrogen-like model with a calculated band mass of 0.55 free-electron masses binds it by roughly 0.076 eV. No negative state was found to be stable in the gap.", "Counting from the valence-band top, the study from r²SCAN+rVV10's energies, in HSE06's gap of 1.6 eV, has (+1/0) shallow, about 0.076 eV from the conduction-band bottom by a hydrogen-like model.", "At a charge of +1, it has 6 S at 2.45 to 2.50 Å.", "The defect's own relaxation in DD-RSH-CAM gained 0.00 eV at +1 and 0.00 eV at 0.", "The functionals r²SCAN+rVV10, HSE06 and DD-RSH-CAM agree that this defect can turn positive (a donor level), and that it is stable at a charge of +1 and 0. A level counts here however deep it is, and needn't dope the crystal. The one level that can be compared is (+1/0): r²SCAN+rVV10, HSE06 and DD-RSH-CAM make it shallow by the same hydrogen-like model, and differ by under 1% of the gap. These results aren't independent: each hybrid starts from r²SCAN+rVV10's structures and spins and tries no other charge, and r²SCAN+rVV10 takes HSE06's band edges.", "Across a series of dopants between the atoms in this crystal, r²SCAN+rVV10, HSE06 and DD-RSH-CAM only partly agree on the trend of the levels that all three give as values. Among 6 dopants, 10 pairs of those levels have the same charges and lie at least 5% of the gap apart in some functional, and all three put 7 of these pairs in the same order. That leaves out any level that one of them doesn't settle, on which they may agree less. On whether a dopant can turn positive, negative, both or neither anywhere in the gap, they agree for 10 of the 11 whose stable charges all three give."]}, "run_times": {"this_property": ["Our DFT code, r²SCAN DFPT permittivity and Born charges with their ground state (6 atoms, 243 k-points, further k-points of its own for the field's response): 30 s on 4 vCPUs (AMD EPYC).", "Our DFT code, RPA@r²SCAN dielectric matrix at one q-point with its ground state (6 atoms, 9 k-points, 976 empty bands, 150 eV screening cutoff): 7 s on 16 vCPUs (AMD EPYC).", "Our DFT code, DD-RSH-CAM single point (6 atoms, 243 k-points): 22 s on 16 vCPUs (AMD EPYC).", "Our DFT code, DD-RSH-CAM's screened stand-in single point with band energies (6 atoms, 243 k-points, bands at 4 k-points): 52 s on 16 vCPUs (AMD EPYC).", "Our DFT code, r²SCAN single point, 2 runs (6 atoms): 5 s (98 k-points) and 5 s (432 k-points) on 4 vCPUs (AMD EPYC).", "Our DFT code, r²SCAN single point with band energies, 4 runs (6 atoms): from 4 s (98 k-points, bands at 7 k-points) to 5 s (98 k-points, bands at 21 k-points) on 4 vCPUs (AMD EPYC), summing to 18 s.", "Our DFT code, HSE06 single point with band energies (6 atoms, 243 k-points, bands at 4 k-points): 33 s on 16 vCPUs (AMD EPYC).", "Our DFT code, r²SCAN DFPT Γ-point phonons, permittivity and Born charges with their ground state (6 atoms, 243 k-points, further k-points of its own for the field's response): 18 s on 16 vCPUs (AMD EPYC).", "pydefect, finite-size charge corrections, 10 runs: 2 to 3 s each on 4 vCPUs, summing to 23 s.", "Its runs, timed or not, include those on the perfect crystal, and the semilocal search for the defect's structures."]}}